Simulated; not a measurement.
{"series": "Rh(C2H4)(PF3)2* → Rh(PF3)2* + C2H4*, on the clean faces of conductors", "what_changes": "the face", "about": "These values are gathered from the members' own records, and the series may have further members that aren't given here. A pair of members is compared in the methods that have both. The methods disagree on it if two put it in opposite orders, each by more than any stated margin, and it's otherwise too close to tell if one is within that margin. Signs are counted likewise. A percentage is null where the mean size is within the margin. Agreement between methods doesn't show that they're right.", "quantities": [{"quantity": "the reaction's energy, in eV", "methods_and_checks": ["Plane-wave PAW DFT. rev-vdW-DF2 made the structures and vibrations, from starts that learned potentials proposed, and r²SCAN+rVV10, optB88-vdW and RPBE are single points on those structures. optB88-vdW is close kin to rev-vdW-DF2, so their agreement shows little, and RPBE has no dispersion, so it binds large fragments too weakly. A star marks what is adsorbed. Each fragment is alone in its cell on a clean face, where a film that grows is crowded and rough. Energies are electronic, with no zero-point energy unless they say so. Against 9 binding energies of H, O and small molecules on Ru, Rh and Ir, derived from measurements, the mean absolute error was 0.33 eV (29% of the mean size) in rev-vdW-DF2, 0.49 (43%) in r²SCAN+rVV10, 0.33 (29%) in optB88-vdW and 0.29 (25%) in RPBE. In rev-vdW-DF2, all of them were too strong. RPBE's error is mostly that of NH₃ and two alkanes, which it binds too weakly or not at all. In rev-vdW-DF2, 7 differences between them of over 0.2 eV (0.61 on average) were 25% off, and 100% had the right sign. So rev-vdW-DF2 missed our pass mark (0.2 eV and 25%, with differences under 50% off and 85% right in sign). Trends between faces are barely tested. No measured case had a halogen, a precursor or a large ligand, or was on Mo or a compound. In all 26 whole reactions that were checked against tabulated enthalpies (of metal halides, carbonyls and RuO₄), all four methods put the way from the gaseous precursor to the film too far uphill, by a mean 1.6 to 1.9 eV a molecule (47% to 57% of the mean size). Their spread doesn't show this error, and how it's shared among the steps is unknown."], "members": [{"member": "Rh(111)", "rev-vdW-DF2": -0.01, "r²SCAN+rVV10": 0.18, "optB88-vdW": -0.03, "RPBE": -0.38}, {"member": "RhAl(110)", "rev-vdW-DF2": -0.58, "r²SCAN+rVV10": -0.62, "optB88-vdW": -0.54, "RPBE": -0.65}], "agreement": {"margin": 0.05, "all methods but RPBE": {"on_each_member's_sign": {"agree": 1, "disagree": 0, "too_close_to_tell": 1}, "on_each_pair's_order": {"agree": 1, "disagree": 0}}, "all methods": {"on_each_member's_sign": {"agree": 1, "disagree": 1}, "on_each_pair's_order": {"agree": 1, "disagree": 0}}, "r²SCAN+rVV10 against rev-vdW-DF2": {"on_each_member's_sign": {"agree": 1, "disagree": 0, "too_close_to_tell": 1}, "on_each_pair's_order": {"agree": 1, "disagree": 0}, "mean_difference": 0.075, "mean_absolute_difference_as_percent_of_the_mean_size": 39.0, "mean_absolute_difference_in_changes_between_members_as_percent_of_their_mean_size": 40.4}, "optB88-vdW against rev-vdW-DF2": {"on_each_member's_sign": {"agree": 1, "disagree": 0, "too_close_to_tell": 1}, "on_each_pair's_order": {"agree": 1, "disagree": 0}, "mean_difference": 0.01, "mean_absolute_difference_as_percent_of_the_mean_size": 10.2, "mean_absolute_difference_in_changes_between_members_as_percent_of_their_mean_size": 10.5}, "RPBE against rev-vdW-DF2": {"on_each_member's_sign": {"agree": 1, "disagree": 0, "too_close_to_tell": 1}, "on_each_pair's_order": {"agree": 1, "disagree": 0}, "mean_difference": -0.22, "mean_absolute_difference_as_percent_of_the_mean_size": 74.6, "mean_absolute_difference_in_changes_between_members_as_percent_of_their_mean_size": 52.6}}}, {"quantity": "the barrier, as the rise from the reactants to the highest of them, the top and the products, in eV", "methods_and_checks": ["Plane-wave PAW DFT. rev-vdW-DF2 made the structures and vibrations, from starts that learned potentials proposed, and r²SCAN+rVV10, optB88-vdW and RPBE are single points on those structures. optB88-vdW is close kin to rev-vdW-DF2, so their agreement shows little, and RPBE has no dispersion, so it binds large fragments too weakly. A star marks what is adsorbed. Each fragment is alone in its cell on a clean face, where a film that grows is crowded and rough. Energies are electronic, with no zero-point energy unless they say so. Against 15 barriers of small molecules on Ru, Rh, Ir and NiAl, derived from measurements (three are those of functionals that match molecular beams, one of them RPBE), the mean absolute error was 0.41 eV (46% of the mean size) in rev-vdW-DF2, 0.50 (55%) in r²SCAN+rVV10, 0.35 (39%) in optB88-vdW and 0.16 (18%) in RPBE. On average rev-vdW-DF2 put the 7 from the gas 0.56 eV (77%) too low, the 5 splittings on the surface 0.29 eV (31%) too low and the 3 recombinations 0.28 eV (22%) too high. In rev-vdW-DF2, 29 differences between them of over 0.2 eV (0.87 on average) were 58% off, and 86% had the right sign. So rev-vdW-DF2 missed our pass mark (0.2 eV and 25%, with differences under 50% off and 85% right in sign). RPBE met it. Trends between faces are barely tested. No measured case had a halogen, a precursor or a large ligand, or was on Mo or a silicide. In all 26 whole reactions that were checked against tabulated enthalpies (of metal halides, carbonyls and RuO₄), all four methods put the way from the gaseous precursor to the film too far uphill, by a mean 1.6 to 1.9 eV a molecule (47% to 57% of the mean size). Their spread doesn't show this error, and how it's shared among the steps is unknown."], "members": [{"member": "Rh(111)", "r²SCAN+rVV10": 0.78, "optB88-vdW": 0.48, "RPBE": 0.28}, {"member": "RhAl(110)", "note": "In DFT a rough band between a minimum of the reactants and one of the products showed no saddle above both, so the top is the highest minimum on it.", "rev-vdW-DF2": 0.24, "r²SCAN+rVV10": 0.32, "optB88-vdW": 0.14, "RPBE": 0.0}]}]}